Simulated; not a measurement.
{"formula": "PdSnS4", "space_group": "C2/m", "property": "band gap under pressure", "method": {"name": "r²SCAN+rVV10, from cells of slightly less and more volume with the shape and atoms relaxed, at 0 K", "program": "dft", "known_error": "In our tests of r²SCAN on nine mostly stiff crystals without moments, the gap's dE/d ln V was on average 1.0 eV from the measured one and its dE/dP 7 meV per GPa, though a soft crystal's error per GPa can be many times that."}, "notes": ["Its molecules, chains or layers are only weakly bound to one another, so the modulus, and any slope per GPa, is rough.", "The slopes leave out spin–orbit coupling, which can change them."], "caution": "Some of these results are doubtful; see the notes after them.", "structure": {"cell": {"a": 11.286, "b": 3.605, "c": 6.189, "beta": 100.65}, "sites": [["Pd", "2a", 0, 0, 0], ["Sn", "2d", 0, 0.5, 0.5], ["S", "4i", 0.1268, 0, 0.3572], ["S", "4i", 0.3819, 0, 0.1071]], "relaxed_in": "r²SCAN+rVV10", "starting_structure": "a calculated one from the Alexandria database"}, "values": {"gap_slope_with_pressure_meV_per_GPa": -106, "gap_slope_with_log_volume_eV": 3.74, "least_direct_gap_slope_with_log_volume_eV": null, "hydrostatic_bulk_modulus_GPa": 35.3}, "ground_state": {"method": "r²SCAN+rVV10", "program": "dft", "energy_above_hull_meV_per_atom": 37, "band_gap_eV": 0.68, "band_gap_with_spin_orbit_eV": 0.68, "magnetic_order": "none"}, "notes_on_the_results": {"notes": ["With 2% less and more volume (steps of 0.02 in ln V), and the shape and atoms relaxed, the pressure changes by +0.78 and −0.63 GPa, which is a bulk modulus of 35.3 GPa. Each 1% of volume changes a by 0.75%, b by 0.10% and c by 0.12%, and the angles too.", "The r²SCAN+rVV10 gap changes by −75 meV when squeezed and by +75 meV when stretched, so dE/d ln V is 3.74 eV and dE/dP is −106.2 meV per GPa.", "The least direct gap changes by −19 meV when squeezed and by +31 meV when stretched. Those make no single slope. The squeezed side alone gives a dE/d ln V of 0.93 eV and the stretched side 1.56, and neither counts as a result.", "The remaining notes are on the crystal's structure and ground state.", "At its size, the gap in r²SCAN+rVV10 is typically 20 to 40% too narrow, by our tests, and can be under half the real one."]}, "run_times": {"this_property": ["r²SCAN+rVV10 relaxation in a fixed cell, 9 runs (6 atoms, 300 k-points): from 4 s (1 step) to 21 s (4 steps) on 16 vCPUs, summing to 1.8 min.", "r²SCAN+rVV10 single point with band energies, 3 runs (6 atoms, 200 k-points): from 18 s (bands at 69 k-points) to 20 s (bands at 81 k-points) on 4 vCPUs (Intel Xeon), summing to 56 s.", "Together these used 32 vCPU-minutes."]}}